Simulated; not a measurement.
{"formula": "SnS", "space_group": "Cmcm", "property": "point defect", "of": {"defect": "Cl on S's site"}, "method": {"name": "HSE06 supercell at one k-point, with the atoms held where r²SCAN+rVV10 left them after a search in PBEsol, and corrected for its size", "program": "VASP 6.6.1, with our DFT code for the band gap and the permittivities, and pydefect 0.10.1 for the correction", "known_error": "Twenty donors' levels were 0.13 eV from measured ones on average, but the eight deeper than 0.1 eV were 0.3 off and the worst 1.2."}, "notes": ["Charges from +1 to −1 were calculated, in a supercell of 48 atoms whose images lie 11.6 Å apart. There, at one mean-value k-point, away from Γ, VASP relaxed nine defect structures with PBEsol, and then, with r²SCAN+rVV10, the best at each charge that the defect held. A relaxation stops, often at its first step in the second functional, once it is predicted to gain under 4 meV more in the first or 8 meV in the second, and that gain is counted. One that runs out of steps may have up to 50 meV left. The size correction (after Kumagai and Oba) uses a static permittivity taken as 20 to over 200 by axis. In our DFT code's perturbation theory with r²SCAN a polar vibration is imaginary, at 97i cm⁻¹, so the crystal has no static permittivity of its own, and that vibration is taken as real and very soft.", "Only the nearest neighbours are listed, so longer bonds may be left out.", "A shallow level's depth isn't the hybrid's own, since the model takes its mass and permittivity from the study in r²SCAN.", "The remaining notes are on the crystal's structure and ground state.", "A real form can lie above another if it is made at high pressure or temperature. DFT can also misrank two forms, as r²SCAN puts rutile above anatase, and hcp Co above bcc."], "caution": "Some of these results are doubtful; see the notes after them.", "structure": {"cell": {"a": 4.062, "b": 11.565, "c": 4.063}, "sites": [["Sn", "4c", 0, 0.1251, 0.25], ["S", "4c", 0, 0.3476, 0.25]], "relaxed_in": "r²SCAN+rVV10", "starting_structure": "a calculated one from the Materials Project"}, "values": {"host_band_gap_eV": 0.56, "stable_charges": [1, 0], "transition_levels": [{"charges": "+1/0", "above_valence_band_eV": 0.56, "below_conduction_band_eV": 0.0, "kind": "shallow donor"}]}, "ground_state": {"method": "r²SCAN+rVV10", "program": "our DFT code", "energy_above_hull_meV_per_atom": 23, "magnetic_order": "none"}, "notes_on_the_results": {"notes": ["By its imaginary polar vibration the perfect crystal would distort at 0 K, and these numbers are for the undistorted form.", "VASP then ran HSE06 on two of the defect's structures and on the perfect cell, with the atoms held. Those are the states that were stable in r²SCAN or might become so, and the hybrid hasn't tested any other charge. The valence-band top is the perfect cell's highest level, moved by r²SCAN's step from its k-point to the true top, and the gap of 0.6 eV is HSE06's by our DFT code. These values leave out spin–orbit coupling, which narrows the ground state's gap by 0.02 eV.", "As the Fermi level rises through the gap, the defect's charge goes from +1 to 0. (+1/0) is shallow: no deeper state of its electron was found, and a hydrogen-like model with a calculated band mass of 0.22 free-electron masses binds it by under 0.01 eV. No negative state was found to be stable in the gap.", "Counting from the valence-band top, the study from r²SCAN+rVV10's energies, in the same gap, has (+1/0) shallow, under 0.01 eV from the conduction-band bottom by a hydrogen-like model.", "At a charge of +1, it has 5 Sn at 2.68 to 3.20 Å, where S had 5 Sn at 2.57 to 2.89 Å.", "At a charge of −1 the extra electrons spread widely from each of the search's usual starting structures that settled in PBEsol, whose conduction band lies too low. So four distorted starting structures were relaxed again at a k-point where that band lies 0.50 eV higher. The lowest structure that kept those electrons localised was relaxed in r²SCAN+rVV10 at the usual k-point, and kept them there too.", "The remaining notes are on the crystal's structure and ground state.", "The crystal lies 23 meV per atom above another structure of this formula, a measured one (COD 8104281) in space group Pnma.", "In r²SCAN+rVV10, a gap as narrow as this crystal's is often half the real one, or less."]}, "run_times": {"this_property": ["Our DFT code, r²SCAN single point, 2 runs (4 atoms): 3 s (120 k-points) and 7 s (400 k-points) on 4 vCPUs (AMD EPYC).", "Our DFT code, r²SCAN single point with band energies, 5 runs (4 atoms): from 5 s (240 k-points, bands at 10 k-points) to 8 s (240 k-points, bands at 239 k-points) on 4 vCPUs (AMD EPYC), summing to 30 s.", "Our DFT code, HSE06 single point with band energies (4 atoms, 300 k-points, bands at 5 k-points): 54 s on 16 vCPUs (Intel Xeon).", "Our DFT code, r²SCAN DFPT Γ-point phonons, permittivity and Born charges with their ground state (4 atoms, 240 k-points, 750-point k-mesh for the density and further k-points of its own for the field's response): 36 s on 16 vCPUs (AMD EPYC).", "pydefect, finite-size charge corrections, 10 runs: 2 to 4 s each on 4 vCPUs (AMD EPYC), summing to 30 s.", "Its runs, timed or not, include those on the perfect crystal, and the semilocal search for the defect's structures."]}}